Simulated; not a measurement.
{"series": "A molecule breaks one of a surface atom's bonds (the etchant: CHF₃; the proton's relay: none; the surface: amorphous SiO₂ with 4.1 F per nm²; the site: 2; the atom's end groups at first: F₂; the kind of bond: one to the solid; the earlier steps' gas: HF)", "what_changes": "the number of earlier steps on that atom", "about": "These values are gathered from the members' own records, and the series may have further members that aren't given here. A pair of members is compared in the methods that have both. The methods disagree on it if two put it in opposite orders, each by more than any stated margin, and it's otherwise too close to tell if one is within that margin. Signs are counted likewise. A percentage is null where the mean size is within the margin. Agreement between methods doesn't show that they're right.", "quantities": [{"quantity": "the barrier from the lowest earlier minimum on the surface to the saddle, in eV", "methods_and_checks": ["Plane-wave PAW DFT on slabs in VASP 6.6.1, with no zero-point terms. A learned potential proposed the structures, r²SCAN+rVV10 converged them, and any other method is a single point on those. Where 17 saddles from the same search were set against experiments, mostly for small molecules on silicon and metals, r²SCAN+rVV10's energy from the gas was off by 0.38 eV on average (70% of their mean size), and too low in 16. Against seven measured activation energies of eliminations from silanes, halodisilanes and germanes in the gas, r²SCAN+rVV10 with zero-point terms was off by 0.18 eV on average (8%), and missed our mark on the changes between like reactions (0.28 eV off, or about 100% of their mean size). On those molecules ωB97M-V (7%) and CCSD(T) (5%) met our marks. The highest step of one atom's removal didn't predict the measured activation energies of eight whole etches of Si and SiO₂, and missed our mark. Three of those, all by halogens or their atoms, had a stage for which no path to a stable product was found, and the other five were off by 0.8 eV on average (about 80%). These checks, and any counts of repeated searches, are from calculations in our DFT code, another code. The quickest 26 of 28 steps that were searched afresh in both codes had the same sort of outcome, though in one a search found only a part of the path. Their r²SCAN+rVV10 barriers and other energies differed by a mean 0.018 eV (under 2%), and by at most 0.05 eV but for two reaction energies (0.13 and 0.28 eV), whose searches probably found different products. The other 2 weren't compared. RPBE has no dispersion term, so can put a state that dispersion binds, as it does a large adsorbed molecule, far too high. The methods' agreement is therefore also counted without it. A value “on a cluster” is a hybrid's on the slab, corrected to the named method on a cluster that is cut from it, and so isn't independent of that hybrid's."], "members": [{"member": "0, (*O)₂SiF₂, bond to *O (a back bond)", "note": "Its own record lists a doubt.", "r²SCAN+rVV10": 2.54, "CCSD(T) on a cluster": 2.82, "HSE06-D3(BJ)": 2.78, "rev-vdW-DF2": 2.46, "RPBE": 2.62, "ωB97M-V on a cluster": 2.65}, {"member": "1, (*O)SiF₃, bond to *O (a back bond)", "note": "Its own record lists a doubt.", "r²SCAN+rVV10": 2.42, "CCSD(T) on a cluster": 2.73, "HSE06-D3(BJ)": 2.67, "rev-vdW-DF2": 2.38, "RPBE": 2.94, "ωB97M-V on a cluster": 2.57}], "agreement": {"margin": 0.03, "all methods but CCSD(T) on a cluster and RPBE and ωB97M-V on a cluster": {"on_each_member's_sign": {"agree": 2, "disagree": 0}, "on_each_pair's_order": {"agree": 1, "disagree": 0}}, "all methods": {"on_each_member's_sign": {"agree": 2, "disagree": 0}, "on_each_pair's_order": {"agree": 0, "disagree": 1}}, "HSE06-D3(BJ) against r²SCAN+rVV10": {"on_each_member's_sign": {"agree": 2, "disagree": 0}, "on_each_pair's_order": {"agree": 1, "disagree": 0}, "mean_difference": 0.245, "mean_absolute_difference_as_percent_of_the_mean_size": 9.9, "mean_absolute_difference_in_changes_between_members_as_percent_of_their_mean_size": 8.3}, "rev-vdW-DF2 against r²SCAN+rVV10": {"on_each_member's_sign": {"agree": 2, "disagree": 0}, "on_each_pair's_order": {"agree": 1, "disagree": 0}, "mean_difference": -0.06, "mean_absolute_difference_as_percent_of_the_mean_size": 2.4, "mean_absolute_difference_in_changes_between_members_as_percent_of_their_mean_size": 33.3}, "CCSD(T) on a cluster against r²SCAN+rVV10": {"on_each_member's_sign": {"agree": 2, "disagree": 0}, "on_each_pair's_order": {"agree": 1, "disagree": 0}, "mean_difference": 0.295, "mean_absolute_difference_as_percent_of_the_mean_size": 11.9, "mean_absolute_difference_in_changes_between_members_as_percent_of_their_mean_size": 25.0}, "RPBE against r²SCAN+rVV10": {"on_each_member's_sign": {"agree": 2, "disagree": 0}, "on_each_pair's_order": {"agree": 0, "disagree": 1}, "mean_difference": 0.3, "mean_absolute_difference_as_percent_of_the_mean_size": 12.1, "mean_absolute_difference_in_changes_between_members_as_percent_of_their_mean_size": 366.7}, "ωB97M-V on a cluster against r²SCAN+rVV10": {"on_each_member's_sign": {"agree": 2, "disagree": 0}, "on_each_pair's_order": {"agree": 1, "disagree": 0}, "mean_difference": 0.13, "mean_absolute_difference_as_percent_of_the_mean_size": 5.2, "mean_absolute_difference_in_changes_between_members_as_percent_of_their_mean_size": 33.3}}}, {"quantity": "the largest rise on the whole way from the reactants to the products, any desorption included, in eV", "methods_and_checks": ["Plane-wave PAW DFT on slabs in VASP 6.6.1, with no zero-point terms. A learned potential proposed the structures, r²SCAN+rVV10 converged them, and any other method is a single point on those. Where 17 saddles from the same search were set against experiments, mostly for small molecules on silicon and metals, r²SCAN+rVV10's energy from the gas was off by 0.38 eV on average (70% of their mean size), and too low in 16. Against seven measured activation energies of eliminations from silanes, halodisilanes and germanes in the gas, r²SCAN+rVV10 with zero-point terms was off by 0.18 eV on average (8%), and missed our mark on the changes between like reactions (0.28 eV off, or about 100% of their mean size). On those molecules ωB97M-V (7%) and CCSD(T) (5%) met our marks. The highest step of one atom's removal didn't predict the measured activation energies of eight whole etches of Si and SiO₂, and missed our mark. Three of those, all by halogens or their atoms, had a stage for which no path to a stable product was found, and the other five were off by 0.8 eV on average (about 80%). These checks, and any counts of repeated searches, are from calculations in our DFT code, another code. The quickest 26 of 28 steps that were searched afresh in both codes had the same sort of outcome, though in one a search found only a part of the path. Their r²SCAN+rVV10 barriers and other energies differed by a mean 0.018 eV (under 2%), and by at most 0.05 eV but for two reaction energies (0.13 and 0.28 eV), whose searches probably found different products. The other 2 weren't compared. RPBE has no dispersion term, so can put a state that dispersion binds, as it does a large adsorbed molecule, far too high. The methods' agreement is therefore also counted without it. A value “on a cluster” is a hybrid's on the slab, corrected to the named method on a cluster that is cut from it, and so isn't independent of that hybrid's."], "members": [{"member": "0, (*O)₂SiF₂, bond to *O (a back bond)", "note": "Its own record lists a doubt.", "r²SCAN+rVV10": 2.54, "CCSD(T) on a cluster": 2.82, "HSE06-D3(BJ)": 2.78, "rev-vdW-DF2": 2.46, "RPBE": 2.92, "ωB97M-V on a cluster": 2.65}, {"member": "1, (*O)SiF₃, bond to *O (a back bond)", "note": "Its own record lists a doubt.", "r²SCAN+rVV10": 2.42, "CCSD(T) on a cluster": 2.73, "HSE06-D3(BJ)": 2.67, "rev-vdW-DF2": 2.38, "RPBE": 3.2, "ωB97M-V on a cluster": 2.57}], "agreement": {"margin": 0.03, "all methods but CCSD(T) on a cluster and RPBE and ωB97M-V on a cluster": {"on_each_member's_sign": {"agree": 2, "disagree": 0}, "on_each_pair's_order": {"agree": 1, "disagree": 0}}, "all methods": {"on_each_member's_sign": {"agree": 2, "disagree": 0}, "on_each_pair's_order": {"agree": 0, "disagree": 1}}, "HSE06-D3(BJ) against r²SCAN+rVV10": {"on_each_member's_sign": {"agree": 2, "disagree": 0}, "on_each_pair's_order": {"agree": 1, "disagree": 0}, "mean_difference": 0.245, "mean_absolute_difference_as_percent_of_the_mean_size": 9.9, "mean_absolute_difference_in_changes_between_members_as_percent_of_their_mean_size": 8.3}, "rev-vdW-DF2 against r²SCAN+rVV10": {"on_each_member's_sign": {"agree": 2, "disagree": 0}, "on_each_pair's_order": {"agree": 1, "disagree": 0}, "mean_difference": -0.06, "mean_absolute_difference_as_percent_of_the_mean_size": 2.4, "mean_absolute_difference_in_changes_between_members_as_percent_of_their_mean_size": 33.3}, "CCSD(T) on a cluster against r²SCAN+rVV10": {"on_each_member's_sign": {"agree": 2, "disagree": 0}, "on_each_pair's_order": {"agree": 1, "disagree": 0}, "mean_difference": 0.295, "mean_absolute_difference_as_percent_of_the_mean_size": 11.9, "mean_absolute_difference_in_changes_between_members_as_percent_of_their_mean_size": 25.0}, "RPBE against r²SCAN+rVV10": {"on_each_member's_sign": {"agree": 2, "disagree": 0}, "on_each_pair's_order": {"agree": 0, "disagree": 1}, "mean_difference": 0.58, "mean_absolute_difference_as_percent_of_the_mean_size": 23.4, "mean_absolute_difference_in_changes_between_members_as_percent_of_their_mean_size": 333.3}, "ωB97M-V on a cluster against r²SCAN+rVV10": {"on_each_member's_sign": {"agree": 2, "disagree": 0}, "on_each_pair's_order": {"agree": 1, "disagree": 0}, "mean_difference": 0.13, "mean_absolute_difference_as_percent_of_the_mean_size": 5.2, "mean_absolute_difference_in_changes_between_members_as_percent_of_their_mean_size": 33.3}}}, {"quantity": "the saddle's energy from the gas, in eV", "methods_and_checks": ["Plane-wave PAW DFT on slabs in VASP 6.6.1, with no zero-point terms. A learned potential proposed the structures, r²SCAN+rVV10 converged them, and any other method is a single point on those. Where 17 saddles from the same search were set against experiments, mostly for small molecules on silicon and metals, r²SCAN+rVV10's energy from the gas was off by 0.38 eV on average (70% of their mean size), and too low in 16. Against seven measured activation energies of eliminations from silanes, halodisilanes and germanes in the gas, r²SCAN+rVV10 with zero-point terms was off by 0.18 eV on average (8%), and missed our mark on the changes between like reactions (0.28 eV off, or about 100% of their mean size). On those molecules ωB97M-V (7%) and CCSD(T) (5%) met our marks. The highest step of one atom's removal didn't predict the measured activation energies of eight whole etches of Si and SiO₂, and missed our mark. Three of those, all by halogens or their atoms, had a stage for which no path to a stable product was found, and the other five were off by 0.8 eV on average (about 80%). These checks, and any counts of repeated searches, are from calculations in our DFT code, another code. The quickest 26 of 28 steps that were searched afresh in both codes had the same sort of outcome, though in one a search found only a part of the path. Their r²SCAN+rVV10 barriers and other energies differed by a mean 0.018 eV (under 2%), and by at most 0.05 eV but for two reaction energies (0.13 and 0.28 eV), whose searches probably found different products. The other 2 weren't compared. RPBE has no dispersion term, so can put a state that dispersion binds, as it does a large adsorbed molecule, far too high. The methods' agreement is therefore also counted without it. A value “on a cluster” is a hybrid's on the slab, corrected to the named method on a cluster that is cut from it, and so isn't independent of that hybrid's."], "members": [{"member": "0, (*O)₂SiF₂, bond to *O (a back bond)", "note": "Its own record lists a doubt.", "r²SCAN+rVV10": 2.16, "CCSD(T) on a cluster": 2.54, "HSE06-D3(BJ)": 2.5, "rev-vdW-DF2": 2.17, "RPBE": 2.92, "ωB97M-V on a cluster": 2.38}, {"member": "1, (*O)SiF₃, bond to *O (a back bond)", "note": "Its own record lists a doubt.", "r²SCAN+rVV10": 2.11, "CCSD(T) on a cluster": 2.56, "HSE06-D3(BJ)": 2.52, "rev-vdW-DF2": 2.22, "RPBE": 3.2, "ωB97M-V on a cluster": 2.39}], "agreement": {"margin": 0.03, "all methods but CCSD(T) on a cluster and RPBE and ωB97M-V on a cluster": {"on_each_member's_sign": {"agree": 2, "disagree": 0}, "on_each_pair's_order": {"agree": 0, "disagree": 1}}, "all methods": {"on_each_member's_sign": {"agree": 2, "disagree": 0}, "on_each_pair's_order": {"agree": 0, "disagree": 1}}, "HSE06-D3(BJ) against r²SCAN+rVV10": {"on_each_member's_sign": {"agree": 2, "disagree": 0}, "on_each_pair's_order": {"agree": 0, "disagree": 0, "too_close_to_tell": 1}, "mean_difference": 0.375, "mean_absolute_difference_as_percent_of_the_mean_size": 17.6, "mean_absolute_difference_in_changes_between_members_as_percent_of_their_mean_size": 140.0}, "rev-vdW-DF2 against r²SCAN+rVV10": {"on_each_member's_sign": {"agree": 2, "disagree": 0}, "on_each_pair's_order": {"agree": 0, "disagree": 1}, "mean_difference": 0.06, "mean_absolute_difference_as_percent_of_the_mean_size": 2.8, "mean_absolute_difference_in_changes_between_members_as_percent_of_their_mean_size": 200.0}, "CCSD(T) on a cluster against r²SCAN+rVV10": {"on_each_member's_sign": {"agree": 2, "disagree": 0}, "on_each_pair's_order": {"agree": 0, "disagree": 0, "too_close_to_tell": 1}, "mean_difference": 0.415, "mean_absolute_difference_as_percent_of_the_mean_size": 19.4, "mean_absolute_difference_in_changes_between_members_as_percent_of_their_mean_size": 140.0}, "RPBE against r²SCAN+rVV10": {"on_each_member's_sign": {"agree": 2, "disagree": 0}, "on_each_pair's_order": {"agree": 0, "disagree": 1}, "mean_difference": 0.925, "mean_absolute_difference_as_percent_of_the_mean_size": 43.3, "mean_absolute_difference_in_changes_between_members_as_percent_of_their_mean_size": 660.0}, "ωB97M-V on a cluster against r²SCAN+rVV10": {"on_each_member's_sign": {"agree": 2, "disagree": 0}, "on_each_pair's_order": {"agree": 0, "disagree": 0, "too_close_to_tell": 1}, "mean_difference": 0.25, "mean_absolute_difference_as_percent_of_the_mean_size": 11.7, "mean_absolute_difference_in_changes_between_members_as_percent_of_their_mean_size": 120.0}}}, {"quantity": "the adsorption energy, in eV", "methods_and_checks": ["Plane-wave PAW DFT on slabs in VASP 6.6.1, with no zero-point terms. A learned potential proposed the structures, r²SCAN+rVV10 converged them, and any other method is a single point on those. Where 17 saddles from the same search were set against experiments, mostly for small molecules on silicon and metals, r²SCAN+rVV10's energy from the gas was off by 0.38 eV on average (70% of their mean size), and too low in 16. Against seven measured activation energies of eliminations from silanes, halodisilanes and germanes in the gas, r²SCAN+rVV10 with zero-point terms was off by 0.18 eV on average (8%), and missed our mark on the changes between like reactions (0.28 eV off, or about 100% of their mean size). On those molecules ωB97M-V (7%) and CCSD(T) (5%) met our marks. The highest step of one atom's removal didn't predict the measured activation energies of eight whole etches of Si and SiO₂, and missed our mark. Three of those, all by halogens or their atoms, had a stage for which no path to a stable product was found, and the other five were off by 0.8 eV on average (about 80%). These checks, and any counts of repeated searches, are from calculations in our DFT code, another code. The quickest 26 of 28 steps that were searched afresh in both codes had the same sort of outcome, though in one a search found only a part of the path. Their r²SCAN+rVV10 barriers and other energies differed by a mean 0.018 eV (under 2%), and by at most 0.05 eV but for two reaction energies (0.13 and 0.28 eV), whose searches probably found different products. The other 2 weren't compared. RPBE has no dispersion term, so can put a state that dispersion binds, as it does a large adsorbed molecule, far too high. The methods' agreement is therefore also counted without it. A value “on a cluster” is a hybrid's on the slab, corrected to the named method on a cluster that is cut from it, and so isn't independent of that hybrid's."], "members": [{"member": "0, (*O)₂SiF₂, bond to *O (a back bond)", "note": "Its own record lists a doubt.", "r²SCAN+rVV10": -0.38, "CCSD(T) on a cluster": -0.27, "HSE06-D3(BJ)": -0.28, "rev-vdW-DF2": -0.3, "RPBE": 0.3, "ωB97M-V on a cluster": -0.28}, {"member": "1, (*O)SiF₃, bond to *O (a back bond)", "note": "Its own record lists a doubt.", "r²SCAN+rVV10": -0.31, "CCSD(T) on a cluster": -0.17, "rev-vdW-DF2": -0.16, "RPBE": 0.25, "ωB97M-V on a cluster": -0.18}]}, {"quantity": "the reaction energy, in eV", "methods_and_checks": ["Plane-wave PAW DFT on slabs in VASP 6.6.1, with no zero-point terms. A learned potential proposed the structures, r²SCAN+rVV10 converged them, and any other method is a single point on those. Where 17 saddles from the same search were set against experiments, mostly for small molecules on silicon and metals, r²SCAN+rVV10's energy from the gas was off by 0.38 eV on average (70% of their mean size), and too low in 16. Against seven measured activation energies of eliminations from silanes, halodisilanes and germanes in the gas, r²SCAN+rVV10 with zero-point terms was off by 0.18 eV on average (8%), and missed our mark on the changes between like reactions (0.28 eV off, or about 100% of their mean size). On those molecules ωB97M-V (7%) and CCSD(T) (5%) met our marks. The highest step of one atom's removal didn't predict the measured activation energies of eight whole etches of Si and SiO₂, and missed our mark. Three of those, all by halogens or their atoms, had a stage for which no path to a stable product was found, and the other five were off by 0.8 eV on average (about 80%). These checks, and any counts of repeated searches, are from calculations in our DFT code, another code. The quickest 26 of 28 steps that were searched afresh in both codes had the same sort of outcome, though in one a search found only a part of the path. Their r²SCAN+rVV10 barriers and other energies differed by a mean 0.018 eV (under 2%), and by at most 0.05 eV but for two reaction energies (0.13 and 0.28 eV), whose searches probably found different products. The other 2 weren't compared. RPBE has no dispersion term, so can put a state that dispersion binds, as it does a large adsorbed molecule, far too high. The methods' agreement is therefore also counted without it. A value “on a cluster” is a hybrid's on the slab, corrected to the named method on a cluster that is cut from it, and so isn't independent of that hybrid's."], "members": [{"member": "0, (*O)₂SiF₂, bond to *O (a back bond)", "note": "Its own record lists a doubt.", "r²SCAN+rVV10": -0.17, "CCSD(T) on a cluster": -0.12, "HSE06-D3(BJ)": -0.06, "rev-vdW-DF2": -0.11, "RPBE": 0.42, "ωB97M-V on a cluster": -0.11}, {"member": "1, (*O)SiF₃, bond to *O (a back bond)", "note": "Its own record lists a doubt. It's to the lowest product found. The path's own is -0.02 eV in r²SCAN+rVV10. r²SCAN+rVV10 chose that product, and in RPBE the record's other one is lower.", "r²SCAN+rVV10": -0.16, "HSE06-D3(BJ)": -0.01}]}]}